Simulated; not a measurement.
{"material": "amorphous Ta₀.₆Ga₀.₄O₂.₁ on 4H-SiC", "family": "amorphous insulators on GaN and silicon carbide", "design": {"channel": "4H-SiC", "host": "Ta", "guest": "Ga", "share": 0.4, "nitrogen": 0}, "what": "one periodic stack of amorphous Ta₀.₆Ga₀.₄O₂.₁ and 4H-SiC(0001), with two interfaces", "formula": "Ga12Ta18C120H24O75Si120", "method": "Quenched from the melt with the learned potential PET-MAD, and partly relaxed in r²SCAN with the channel's inner planes held. The barriers use this stack's line-up, HSE06 edges for the channel, and dielectric-dependent PBE0 edges for the vibrating glass. The channel is two mirrored halves, whose backs are capped with hydrogen and face each other across a gap.", "check_against_measurements": {"summary": "Barriers for holes were compared with 18 photoemission values from three groups, mostly of simple oxides on GaN. A change of insulator within one group's values was 0.63 eV off, against 1.03 eV for predicting no change, but among the metal oxides alone it was hardly better than predicting no change. Barriers for electrons failed the same check (1.6 eV off, no better than no change), and oxynitrides, the interface's own dipole and the other properties are unchecked.", "properties": {"barrier for holes": {"bar": "missed, with an error in a change of 0.63 eV, where 0.5 was allowed and predicting no change gives 1.03", "least_change_taken_as_resolved": "0.65 eV"}}, "failed": {"barrier for electrons": "an error in a change of 1.63 eV, against a bar of 0.50 and 1.60 for predicting no change"}}, "known_limit": "Against 12 measured cases on GaN and SiC, ten of this method's conduction edges were within about 0.8 eV, as often high as low. MgO's was about 3 eV too low, and that of an oxide of Al and Ti 1.5 eV too high. So a change in the barrier for electrons between insulators was no better than predicting none.", "caveats": ["By our own rule, a cell is partly crystallised if its cations' strongest Bragg peak is over half a perfect crystal's. Glassy ones have 0.15 to 0.4 of it, and some lie between.", "The hybrid's gaps of these glasses can miss those of real films by about 2 eV either way. Silica's is 9.9 eV against a measured 8.9 (Afanas'ev and Stesmans, 2000), and MgO's barriers on GaN are 2.3 eV for holes and 0.1 for electrons, against a measured 1.2 and 2.8 (Supardan and colleagues, 2019)."], "quench_ps": 13.8, "partly_crystallised": false, "strongest_bragg_peak_of_the_cations": 0.267, "barriers_ev": {"electrons": 0.267, "holes": 2.657}, "r2scan_gap_at_one_k_point_ev": 2.248, "largest_force_left_ev_angstrom": 0.062, "structure_from_learned_potential": {"lattice_angstrom": [[9.228, 5.328, 0.0], [-9.228, 5.328, 0.0], [0.0, 0.0, 43.661]], "sites_fractional": [["Si", 0.0026, 0.5083, 0.6278], ["Si", 0.167, 0.8366, 0.6275], ["Si", 0.9996, 0.0087, 0.6283], ["Si", 0.1681, 0.3367, 0.6273], ["Si", 0.3324, 0.6693, 0.6269], ["Si", 0.3288, 0.169, 0.6256], ["Si", 0.5012, 0.507, 0.6274], ["Si", 0.6669, 0.8362, 0.6285], ["Si", 0.5014, 0.0083, 0.6282], ["Si", 0.6693, 0.3411, 0.6276], ["Si", 0.8346, 0.6779, 0.6302], ["Si", 0.8327, 0.1726, 0.6258], ["C", 0.1672, 0.671, 0.6129], ["C", 0.3334, 0.0029, 0.6133], ["C", 0.1649, 0.1713, 0.612], ["C", 0.3332, 0.5039, 0.6127], ["C", 0.4995, 0.8387, 0.6145], ["C", 0.4999, 0.3369, 0.6138], ["C", 0.6681, 0.6711, 0.613], ["C", 0.8325, 0.0047, 0.613], ["C", 0.6661, 0.1721, 0.6128], ["C", 0.8364, 0.5091, 0.6141], ["C", 0.0025, 0.8413, 0.6143], ["C", 0.0021, 0.3403, 0.6134], ["Si", 0.1663, 0.6669, 0.5698], ["Si", 0.3332, 0.0, 0.5699], ["Si", 0.1658, 0.1672, 0.5695], ["Si", 0.3333, 0.5006, 0.5698], ["Si", 0.5001, 0.8343, 0.5706], ["Si", 0.5002, 0.3342, 0.5702], ["Si", 0.6673, 0.6674, 0.5703], ["Si", 0.8332, 0.0003, 0.5701], ["Si", 0.6662, 0.1672, 0.5698], ["Si", 0.834, 0.5021, 0.5706], ["Si", 0.0001, 0.8346, 0.5707], ["Si", 0.0006, 0.3348, 0.57], ["C", 0.1667, 0.5, 0.5557], ["C", 0.3333, 0.8333, 0.5557], ["C", 0.1667, 1.0, 0.5557], ["C", 0.3333, 0.3333, 0.5557], ["C", 0.5, 0.6667, 0.5557], ["C", 0.5, 0.1667, 0.5557], ["C", 0.6667, 0.5, 0.5557], ["C", 0.8333, 0.8333, 0.5557], ["C", 0.6667, 1.0, 0.5557], ["C", 0.8333, 0.3333, 0.5557], ["C", 0.0, 0.6667, 0.5557], ["C", 0.0, 0.1667, 0.5557], ["Si", 0.1667, 0.5, 0.5123], ["Si", 0.3333, 0.8333, 0.5123], ["Si", 0.1667, 1.0, 0.5123], ["Si", 0.3333, 0.3333, 0.5123], ["Si", 0.5, 0.6667, 0.5123], ["Si", 0.5, 0.1667, 0.5123], ["Si", 0.6667, 0.5, 0.5123], ["Si", 0.8333, 0.8333, 0.5123], ["Si", 0.6667, 1.0, 0.5123], ["Si", 0.8333, 0.3333, 0.5123], ["Si", 0.0, 0.6667, 0.5123], ["Si", 0.0, 0.1667, 0.5123], ["C", 0.1667, 0.6667, 0.4979], ["C", 0.3333, 0.0, 0.4979], ["C", 0.1667, 0.1667, 0.4979], ["C", 0.3333, 0.5, 0.4979], ["C", 0.5, 0.8333, 0.4979], ["C", 0.5, 0.3333, 0.4979], ["C", 0.6667, 0.6667, 0.4979], ["C", 0.8333, 0.0, 0.4979], ["C", 0.6667, 0.1667, 0.4979], ["C", 0.8333, 0.5, 0.4979], ["C", 0.0, 0.8333, 0.4979], ["C", 0.0, 0.3333, 0.4979], ["Si", 0.1667, 0.6667, 0.4546], ["Si", 0.3333, 0.0, 0.4546], ["Si", 0.1667, 0.1667, 0.4546], ["Si", 0.3333, 0.5, 0.4546], ["Si", 0.5, 0.8333, 0.4546], ["Si", 0.5, 0.3333, 0.4546], ["Si", 0.6667, 0.6667, 0.4546], ["Si", 0.8333, 0.0, 0.4546], ["Si", 0.6667, 0.1667, 0.4546], ["Si", 0.8333, 0.5, 0.4546], ["Si", 0.0, 0.8333, 0.4546], ["Si", 0.0, 0.3333, 0.4546], ["C", 1.0, 0.5, 0.4404], ["C", 0.1667, 0.8333, 0.4404], ["C", 0.0, 0.0, 0.4404], ["C", 0.1667, 0.3333, 0.4404], ["C", 0.3333, 0.6667, 0.4404], ["C", 0.3333, 0.1667, 0.4404], ["C", 0.5, 0.5, 0.4404], ["C", 0.6667, 0.8333, 0.4404], ["C", 0.5, 1.0, 0.4404], ["C", 0.6667, 0.3333, 0.4404], ["C", 0.8333, 0.6667, 0.4404], ["C", 0.8333, 0.1667, 0.4404], ["Si", 1.0, 0.5, 0.397], ["Si", 0.1667, 0.8333, 0.397], ["Si", 0.0, 0.0, 0.397], ["Si", 0.1667, 0.3333, 0.397], ["Si", 0.3333, 0.6667, 0.397], ["Si", 0.3333, 0.1667, 0.397], ["Si", 0.5, 0.5, 0.397], ["Si", 0.6667, 0.8333, 0.397], ["Si", 0.5, 1.0, 0.397], ["Si", 0.6667, 0.3333, 0.397], ["Si", 0.8333, 0.6667, 0.397], ["Si", 0.8333, 0.1667, 0.397], ["C", 0.1667, 0.6667, 0.3825], ["C", 0.3333, 0.0, 0.3825], ["C", 0.1667, 0.1667, 0.3825], ["C", 0.3333, 0.5, 0.3825], ["C", 0.5, 0.8333, 0.3825], ["C", 0.5, 0.3333, 0.3825], ["C", 0.6667, 0.6667, 0.3825], ["C", 0.8333, 0.0, 0.3825], ["C", 0.6667, 0.1667, 0.3825], ["C", 0.8333, 0.5, 0.3825], ["C", 0.0, 0.8333, 0.3825], ["C", 0.0, 0.3333, 0.3825], ["H", 0.1667, 0.6667, 0.358], ["H", 0.3333, 0.0, 0.358], ["H", 0.1667, 0.1667, 0.358], ["H", 0.3333, 0.5, 0.358], ["H", 0.5, 0.8333, 0.358], ["H", 0.5, 0.3333, 0.358], ["H", 0.6667, 0.6667, 0.358], ["H", 0.8333, 0.0, 0.358], ["H", 0.6667, 0.1667, 0.358], ["H", 0.8333, 0.5, 0.358], ["H", 0.0, 0.8333, 0.358], ["H", 0.0, 0.3333, 0.358], ["Si", 0.9963, 0.5108, 0.9967], ["Si", 0.1664, 0.8353, 0.0005], ["Si", 0.0027, 0.0063, 0.0001], ["Si", 0.1645, 0.3337, 0.0015], ["Si", 0.3338, 0.6638, 0.9997], ["Si", 0.3331, 0.1642, 0.9986], ["Si", 0.4961, 0.4958, 0.0014], ["Si", 0.6668, 0.8362, 0.9993], ["Si", 0.5001, 0.9992, 0.9996], ["Si", 0.664, 0.3388, 0.9981], ["Si", 0.8341, 0.6758, 0.0026], ["Si", 0.8281, 0.1659, 0.9989], ["C", 0.1667, 0.6673, 0.0131], ["C", 0.3338, 0.9996, 0.0142], ["C", 0.1695, 0.1695, 0.0147], ["C", 0.332, 0.4995, 0.0155], ["C", 0.4992, 0.8327, 0.0139], ["C", 0.4974, 0.3311, 0.0146], ["C", 0.6626, 0.6677, 0.0143], ["C", 0.8327, 0.0021, 0.0143], ["C", 0.6645, 0.1698, 0.0133], ["C", 0.8317, 0.5043, 0.0139], ["C", 0.0034, 0.8393, 0.0156], ["C", 0.9955, 0.3378, 0.0118], ["Si", 0.1664, 0.6663, 0.0571], ["Si", 0.3335, 0.0001, 0.0575], ["Si", 0.1677, 0.1671, 0.0576], ["Si", 0.3333, 0.4999, 0.0581], ["Si", 0.4998, 0.8332, 0.0574], ["Si", 0.4994, 0.3323, 0.0575], ["Si", 0.6657, 0.667, 0.0577], ["Si", 0.8331, 0.0004, 0.0574], ["Si", 0.6662, 0.1674, 0.0569], ["Si", 0.8332, 0.5002, 0.0573], ["Si", 0.0011, 0.8348, 0.0581], ["Si", 0.9985, 0.3345, 0.0566], ["C", 0.1667, 0.5, 0.072], ["C", 0.3333, 0.8333, 0.072], ["C", 0.1667, 1.0, 0.072], ["C", 0.3333, 0.3333, 0.072], ["C", 0.5, 0.6667, 0.072], ["C", 0.5, 0.1667, 0.072], ["C", 0.6667, 0.5, 0.072], ["C", 0.8333, 0.8333, 0.072], ["C", 0.6667, 1.0, 0.072], ["C", 0.8333, 0.3333, 0.072], ["C", 0.0, 0.6667, 0.072], ["C", 0.0, 0.1667, 0.072], ["Si", 0.1667, 0.5, 0.1153], ["Si", 0.3333, 0.8333, 0.1153], ["Si", 0.1667, 1.0, 0.1153], ["Si", 0.3333, 0.3333, 0.1153], ["Si", 0.5, 0.6667, 0.1153], ["Si", 0.5, 0.1667, 0.1153], ["Si", 0.6667, 0.5, 0.1153], ["Si", 0.8333, 0.8333, 0.1153], ["Si", 0.6667, 1.0, 0.1153], ["Si", 0.8333, 0.3333, 0.1153], ["Si", 0.0, 0.6667, 0.1153], ["Si", 0.0, 0.1667, 0.1153], ["C", 0.1667, 0.6667, 0.1298], ["C", 0.3333, 0.0, 0.1298], ["C", 0.1667, 0.1667, 0.1298], ["C", 0.3333, 0.5, 0.1298], ["C", 0.5, 0.8333, 0.1298], ["C", 0.5, 0.3333, 0.1298], ["C", 0.6667, 0.6667, 0.1298], ["C", 0.8333, 0.0, 0.1298], ["C", 0.6667, 0.1667, 0.1298], ["C", 0.8333, 0.5, 0.1298], ["C", 0.0, 0.8333, 0.1298], ["C", 0.0, 0.3333, 0.1298], ["Si", 0.1667, 0.6667, 0.173], ["Si", 0.3333, 0.0, 0.173], ["Si", 0.1667, 0.1667, 0.173], ["Si", 0.3333, 0.5, 0.173], ["Si", 0.5, 0.8333, 0.173], ["Si", 0.5, 0.3333, 0.173], ["Si", 0.6667, 0.6667, 0.173], ["Si", 0.8333, 0.0, 0.173], ["Si", 0.6667, 0.1667, 0.173], ["Si", 0.8333, 0.5, 0.173], ["Si", 0.0, 0.8333, 0.173], ["Si", 0.0, 0.3333, 0.173], ["C", 1.0, 0.5, 0.1873], ["C", 0.1667, 0.8333, 0.1873], ["C", 0.0, 0.0, 0.1873], ["C", 0.1667, 0.3333, 0.1873], ["C", 0.3333, 0.6667, 0.1873], ["C", 0.3333, 0.1667, 0.1873], ["C", 0.5, 0.5, 0.1873], ["C", 0.6667, 0.8333, 0.1873], ["C", 0.5, 1.0, 0.1873], ["C", 0.6667, 0.3333, 0.1873], ["C", 0.8333, 0.6667, 0.1873], ["C", 0.8333, 0.1667, 0.1873], ["Si", 1.0, 0.5, 0.2307], ["Si", 0.1667, 0.8333, 0.2307], ["Si", 0.0, 0.0, 0.2307], ["Si", 0.1667, 0.3333, 0.2307], ["Si", 0.3333, 0.6667, 0.2307], ["Si", 0.3333, 0.1667, 0.2307], ["Si", 0.5, 0.5, 0.2307], ["Si", 0.6667, 0.8333, 0.2307], ["Si", 0.5, 1.0, 0.2307], ["Si", 0.6667, 0.3333, 0.2307], ["Si", 0.8333, 0.6667, 0.2307], ["Si", 0.8333, 0.1667, 0.2307], ["C", 0.1667, 0.6667, 0.2451], ["C", 0.3333, 0.0, 0.2451], ["C", 0.1667, 0.1667, 0.2451], ["C", 0.3333, 0.5, 0.2451], ["C", 0.5, 0.8333, 0.2451], ["C", 0.5, 0.3333, 0.2451], ["C", 0.6667, 0.6667, 0.2451], ["C", 0.8333, 0.0, 0.2451], ["C", 0.6667, 0.1667, 0.2451], ["C", 0.8333, 0.5, 0.2451], ["C", 0.0, 0.8333, 0.2451], ["C", 0.0, 0.3333, 0.2451], ["H", 0.1667, 0.6667, 0.2696], ["H", 0.3333, 0.0, 0.2696], ["H", 0.1667, 0.1667, 0.2696], ["H", 0.3333, 0.5, 0.2696], ["H", 0.5, 0.8333, 0.2696], ["H", 0.5, 0.3333, 0.2696], ["H", 0.6667, 0.6667, 0.2696], ["H", 0.8333, 0.0, 0.2696], ["H", 0.6667, 0.1667, 0.2696], ["H", 0.8333, 0.5, 0.2696], ["H", 0.0, 0.8333, 0.2696], ["H", 0.0, 0.3333, 0.2696], ["O", 0.0089, 0.0195, 0.9639], ["O", 0.072, 0.6876, 0.8979], ["Ta", 0.345, 0.795, 0.8056], ["O", 0.0858, 0.1661, 0.7193], ["O", 0.7135, 0.3133, 0.7828], ["O", 0.2395, 0.0942, 0.8666], ["O", 0.4951, 0.9868, 0.9617], ["O", 0.2225, 0.2627, 0.9134], ["Ta", 0.3052, 0.4778, 0.9365], ["O", 0.0048, 0.3982, 0.7713], ["O", 0.4753, 0.2318, 0.7067], ["O", 0.8754, 0.0402, 0.9118], ["O", 0.1299, 0.2766, 0.8221], ["Ta", 0.5962, 0.4434, 0.7204], ["O", 0.1853, 0.5861, 0.8027], ["O", 0.6182, 0.1081, 0.7323], ["O", 0.5019, 0.029, 0.6661], ["O", 0.0853, 0.7047, 0.7309], ["O", 0.4826, 0.4803, 0.9637], ["O", 0.5349, 0.1101, 0.8549], ["O", 0.2683, 0.39, 0.7695], ["O", 0.8179, 0.9082, 0.8071], ["O", 0.9898, 0.5506, 0.9593], ["Ta", 0.1793, 0.6935, 0.6959], ["Ga", 0.3424, 0.2828, 0.8807], ["O", 0.9129, 0.2872, 0.7146], ["O", 0.9484, 0.8607, 0.733], ["O", 0.7629, 0.4083, 0.7228], ["O", 0.8449, 0.2269, 0.8237], ["O", 0.663, 0.6372, 0.7166], ["Ta", 0.9663, 0.6944, 0.9349], ["O", 0.3883, 0.7051, 0.7694], ["O", 0.2584, 0.0188, 0.7223], ["Ga", 0.0355, 0.5009, 0.8923], ["O", 0.3711, 0.3836, 0.7131], ["O", 0.1656, 0.8371, 0.9621], ["O", 0.5238, 0.314, 0.9013], ["O", 0.1743, 0.3333, 0.6653], ["O", 0.8356, 0.1918, 0.6632], ["Ga", 0.7798, 0.802, 0.6933], ["O", 0.1736, 0.8185, 0.6652], ["O", 0.6251, 0.0897, 0.905], ["O", 0.4088, 0.4504, 0.858], ["O", 0.7874, 0.5784, 0.9159], ["Ta", 0.1537, 0.895, 0.8734], ["Ta", 0.7352, 0.0211, 0.8148], ["O", 0.8062, 0.9732, 0.7141], ["Ta", 0.6584, 0.2727, 0.8804], ["O", 0.683, 0.5841, 0.8064], ["O", 0.4046, 0.2625, 0.8086], ["O", 0.0593, 0.9057, 0.9128], ["O", 0.9611, 0.751, 0.7899], ["O", 0.1692, 0.3391, 0.9642], ["Ga", 0.9312, 0.1317, 0.6903], ["O", 0.84, 0.6986, 0.6668], ["O", 0.1956, 0.5074, 0.9083], ["O", 0.0086, 0.5185, 0.667], ["O", 0.9978, 0.027, 0.6654], ["Ga", 0.3388, 0.9887, 0.9437], ["O", 0.6775, 0.9758, 0.8545], ["O", 0.2992, 0.1506, 0.6624], ["O", 0.9957, 0.8217, 0.8486], ["O", 0.3337, 0.1448, 0.9611], ["O", 0.3572, 0.8372, 0.7122], ["Ta", 0.7075, 0.9974, 0.9316], ["O", 0.6673, 0.8356, 0.6649], ["Ga", 0.2306, 0.2271, 0.7944], ["O", 0.3131, 0.6507, 0.6648], ["O", 0.3384, 0.9373, 0.9029], ["Ga", 0.9353, 0.0234, 0.7479], ["Ga", 0.6086, 0.4591, 0.9351], ["O", 0.8482, 0.7077, 0.9661], ["Ta", 0.6053, 0.3889, 0.8043], ["O", 0.5449, 0.8216, 0.902], ["Ga", 0.061, 0.0815, 0.9254], ["Ta", 0.0354, 0.3797, 0.8182], ["Ta", 0.4585, 0.0422, 0.7074], ["Ga", 0.833, 0.7534, 0.8233], ["O", 0.669, 0.8499, 0.9616], ["O", 0.4309, 0.7391, 0.8478], ["O", 0.8045, 0.1459, 0.9615], ["Ta", 0.2235, 0.5271, 0.7605], ["O", 0.5562, 0.4134, 0.7602], ["O", 0.6829, 0.3824, 0.8445], ["O", 0.8323, 0.1089, 0.7687], ["O", 0.2179, 0.5404, 0.716], ["O", 0.6603, 0.3545, 0.9613], ["Ga", 0.838, 0.365, 0.6859], ["Ta", 0.482, 0.927, 0.874], ["O", 0.4906, 0.5104, 0.6643], ["O", 0.8464, 0.3594, 0.8954], ["Ta", 0.8036, 0.2612, 0.7517], ["O", 0.5431, 0.9456, 0.8004], ["O", 0.2617, 0.8768, 0.7822], ["Ta", 0.2575, 0.1805, 0.7023], ["O", 0.6829, 0.3502, 0.6646], ["O", 0.3351, 0.6373, 0.9623], ["O", 0.6966, 0.7105, 0.8584], ["Ga", 0.3292, 0.4962, 0.6846], ["O", 0.1064, 0.0556, 0.7741], ["Ta", 0.0825, 0.855, 0.76], ["O", 0.2913, 0.8609, 0.8462], ["O", 0.4855, 0.5471, 0.9123], ["O", 0.0582, 0.4832, 0.8522], ["Ta", 0.517, 0.6452, 0.8722]]}, "structure_after_r2scan": {"lattice_angstrom": [[9.228, 5.328, 0.0], [-9.228, 5.328, 0.0], [0.0, 0.0, 43.661]], "sites_fractional": [["Si", 0.0021, 0.5031, 0.6278], ["Si", 0.167, 0.8313, 0.628], ["Si", 0.9997, 0.0032, 0.6276], ["Si", 0.1668, 0.3321, 0.6271], ["Si", 0.3322, 0.6641, 0.6268], ["Si", 0.3294, 0.1657, 0.6259], ["Si", 0.5011, 0.5032, 0.6272], ["Si", 0.6657, 0.8318, 0.6284], ["Si", 0.5015, 0.0035, 0.6281], ["Si", 0.6696, 0.3377, 0.6284], ["Si", 0.8345, 0.673, 0.6294], ["Si", 0.8324, 0.1672, 0.6261], ["C", 0.167, 0.6666, 0.6131], ["C", 0.3331, 0.9994, 0.6139], ["C", 0.1656, 0.1675, 0.6121], ["C", 0.3328, 0.4996, 0.6126], ["C", 0.4988, 0.8345, 0.6145], ["C", 0.5003, 0.3336, 0.6142], ["C", 0.6677, 0.6675, 0.6129], ["C", 0.8318, 0.0002, 0.613], ["C", 0.6663, 0.169, 0.6134], ["C", 0.8359, 0.5047, 0.6143], ["C", 0.0031, 0.8366, 0.6142], ["C", 0.0008, 0.3356, 0.6135], ["Si", 0.1662, 0.6663, 0.5698], ["Si", 0.333, 0.9993, 0.5701], ["Si", 0.1662, 0.1668, 0.5695], ["Si", 0.3331, 0.4997, 0.5698], ["Si", 0.4999, 0.8335, 0.5705], ["Si", 0.5004, 0.3336, 0.5703], ["Si", 0.6671, 0.6668, 0.5702], ["Si", 0.8329, 0.9996, 0.5701], ["Si", 0.6663, 0.1669, 0.57], ["Si", 0.8339, 0.5011, 0.5706], ["Si", 0.0006, 0.8338, 0.5705], ["Si", 0.0004, 0.334, 0.57], ["C", 0.1667, 0.5, 0.5557], ["C", 0.3333, 0.8333, 0.5557], ["C", 0.1667, 1.0, 0.5557], ["C", 0.3333, 0.3333, 0.5557], ["C", 0.5, 0.6667, 0.5557], ["C", 0.5, 0.1667, 0.5557], ["C", 0.6667, 0.5, 0.5557], ["C", 0.8333, 0.8333, 0.5557], ["C", 0.6667, 1.0, 0.5557], ["C", 0.8333, 0.3333, 0.5557], ["C", 0.0, 0.6667, 0.5557], ["C", 0.0, 0.1667, 0.5557], ["Si", 0.1667, 0.5, 0.5123], ["Si", 0.3333, 0.8333, 0.5123], ["Si", 0.1667, 1.0, 0.5123], ["Si", 0.3333, 0.3333, 0.5123], ["Si", 0.5, 0.6667, 0.5123], ["Si", 0.5, 0.1667, 0.5123], ["Si", 0.6667, 0.5, 0.5123], ["Si", 0.8333, 0.8333, 0.5123], ["Si", 0.6667, 1.0, 0.5123], ["Si", 0.8333, 0.3333, 0.5123], ["Si", 0.0, 0.6667, 0.5123], ["Si", 0.0, 0.1667, 0.5123], ["C", 0.1667, 0.6667, 0.4979], ["C", 0.3333, 0.0, 0.4979], ["C", 0.1667, 0.1667, 0.4979], ["C", 0.3333, 0.5, 0.4979], ["C", 0.5, 0.8333, 0.4979], ["C", 0.5, 0.3333, 0.4979], ["C", 0.6667, 0.6667, 0.4979], ["C", 0.8333, 0.0, 0.4979], ["C", 0.6667, 0.1667, 0.4979], ["C", 0.8333, 0.5, 0.4979], ["C", 0.0, 0.8333, 0.4979], ["C", 0.0, 0.3333, 0.4979], ["Si", 0.1667, 0.6667, 0.4546], ["Si", 0.3333, 0.0, 0.4546], ["Si", 0.1667, 0.1667, 0.4546], ["Si", 0.3333, 0.5, 0.4546], ["Si", 0.5, 0.8333, 0.4546], ["Si", 0.5, 0.3333, 0.4546], ["Si", 0.6667, 0.6667, 0.4546], ["Si", 0.8333, 0.0, 0.4546], ["Si", 0.6667, 0.1667, 0.4546], ["Si", 0.8333, 0.5, 0.4546], ["Si", 0.0, 0.8333, 0.4546], ["Si", 0.0, 0.3333, 0.4546], ["C", 1.0, 0.5, 0.4404], ["C", 0.1667, 0.8333, 0.4404], ["C", 0.0, 0.0, 0.4404], ["C", 0.1667, 0.3333, 0.4404], ["C", 0.3333, 0.6667, 0.4404], ["C", 0.3333, 0.1667, 0.4404], ["C", 0.5, 0.5, 0.4404], ["C", 0.6667, 0.8333, 0.4404], ["C", 0.5, 1.0, 0.4404], ["C", 0.6667, 0.3333, 0.4404], ["C", 0.8333, 0.6667, 0.4404], ["C", 0.8333, 0.1667, 0.4404], ["Si", 1.0, 0.5, 0.397], ["Si", 0.1667, 0.8333, 0.397], ["Si", 0.0, 0.0, 0.397], ["Si", 0.1667, 0.3333, 0.397], ["Si", 0.3333, 0.6667, 0.397], ["Si", 0.3333, 0.1667, 0.397], ["Si", 0.5, 0.5, 0.397], ["Si", 0.6667, 0.8333, 0.397], ["Si", 0.5, 1.0, 0.397], ["Si", 0.6667, 0.3333, 0.397], ["Si", 0.8333, 0.6667, 0.397], ["Si", 0.8333, 0.1667, 0.397], ["C", 0.1667, 0.6667, 0.3825], ["C", 0.3333, 0.0, 0.3825], ["C", 0.1667, 0.1667, 0.3825], ["C", 0.3333, 0.5, 0.3825], ["C", 0.5, 0.8333, 0.3825], ["C", 0.5, 0.3333, 0.3825], ["C", 0.6667, 0.6667, 0.3825], ["C", 0.8333, 0.0, 0.3825], ["C", 0.6667, 0.1667, 0.3825], ["C", 0.8333, 0.5, 0.3825], ["C", 0.0, 0.8333, 0.3825], ["C", 0.0, 0.3333, 0.3825], ["H", 0.1667, 0.6667, 0.358], ["H", 0.3333, 0.0, 0.358], ["H", 0.1667, 0.1667, 0.358], ["H", 0.3333, 0.5, 0.358], ["H", 0.5, 0.8333, 0.358], ["H", 0.5, 0.3333, 0.358], ["H", 0.6667, 0.6667, 0.358], ["H", 0.8333, 0.0, 0.358], ["H", 0.6667, 0.1667, 0.358], ["H", 0.8333, 0.5, 0.358], ["H", 0.0, 0.8333, 0.358], ["H", 0.0, 0.3333, 0.358], ["Si", 0.9968, 0.5058, 0.9976], ["Si", 0.1664, 0.8315, 0.0008], ["Si", 0.0026, 0.0024, 0.0004], ["Si", 0.1651, 0.3303, 0.0015], ["Si", 0.3339, 0.6602, 0.9999], ["Si", 0.333, 0.1603, 0.9987], ["Si", 0.4964, 0.4921, 0.0017], ["Si", 0.6666, 0.8319, 0.9999], ["Si", 0.5002, 0.9958, 0.9999], ["Si", 0.664, 0.3348, 0.9985], ["Si", 0.8346, 0.6719, 0.0024], ["Si", 0.8283, 0.1618, 0.9991], ["C", 0.1672, 0.6641, 0.0134], ["C", 0.3337, 0.9963, 0.0144], ["C", 0.1693, 0.1664, 0.0146], ["C", 0.332, 0.4964, 0.0156], ["C", 0.4992, 0.8294, 0.014], ["C", 0.4974, 0.3276, 0.0147], ["C", 0.6634, 0.6643, 0.0143], ["C", 0.8329, 0.9988, 0.0144], ["C", 0.6652, 0.1667, 0.0133], ["C", 0.8318, 0.5009, 0.014], ["C", 0.003, 0.8359, 0.0155], ["C", 0.9959, 0.3339, 0.0118], ["Si", 0.1666, 0.6659, 0.0572], ["Si", 0.3335, 0.9995, 0.0576], ["Si", 0.1678, 0.1666, 0.0576], ["Si", 0.3332, 0.4993, 0.0582], ["Si", 0.4996, 0.8325, 0.0574], ["Si", 0.4991, 0.3316, 0.0576], ["Si", 0.6658, 0.6663, 0.0578], ["Si", 0.8331, 0.9998, 0.0575], ["Si", 0.6662, 0.1669, 0.057], ["Si", 0.8332, 0.4997, 0.0573], ["Si", 0.0011, 0.8343, 0.0581], ["Si", 0.9986, 0.3337, 0.0568], ["C", 0.1667, 0.5, 0.072], ["C", 0.3333, 0.8333, 0.072], ["C", 0.1667, 1.0, 0.072], ["C", 0.3333, 0.3333, 0.072], ["C", 0.5, 0.6667, 0.072], ["C", 0.5, 0.1667, 0.072], ["C", 0.6667, 0.5, 0.072], ["C", 0.8333, 0.8333, 0.072], ["C", 0.6667, 1.0, 0.072], ["C", 0.8333, 0.3333, 0.072], ["C", 0.0, 0.6667, 0.072], ["C", 0.0, 0.1667, 0.072], ["Si", 0.1667, 0.5, 0.1153], ["Si", 0.3333, 0.8333, 0.1153], ["Si", 0.1667, 1.0, 0.1153], ["Si", 0.3333, 0.3333, 0.1153], ["Si", 0.5, 0.6667, 0.1153], ["Si", 0.5, 0.1667, 0.1153], ["Si", 0.6667, 0.5, 0.1153], ["Si", 0.8333, 0.8333, 0.1153], ["Si", 0.6667, 1.0, 0.1153], ["Si", 0.8333, 0.3333, 0.1153], ["Si", 0.0, 0.6667, 0.1153], ["Si", 0.0, 0.1667, 0.1153], ["C", 0.1667, 0.6667, 0.1298], ["C", 0.3333, 0.0, 0.1298], ["C", 0.1667, 0.1667, 0.1298], ["C", 0.3333, 0.5, 0.1298], ["C", 0.5, 0.8333, 0.1298], ["C", 0.5, 0.3333, 0.1298], ["C", 0.6667, 0.6667, 0.1298], ["C", 0.8333, 0.0, 0.1298], ["C", 0.6667, 0.1667, 0.1298], ["C", 0.8333, 0.5, 0.1298], ["C", 0.0, 0.8333, 0.1298], ["C", 0.0, 0.3333, 0.1298], ["Si", 0.1667, 0.6667, 0.173], ["Si", 0.3333, 0.0, 0.173], ["Si", 0.1667, 0.1667, 0.173], ["Si", 0.3333, 0.5, 0.173], ["Si", 0.5, 0.8333, 0.173], ["Si", 0.5, 0.3333, 0.173], ["Si", 0.6667, 0.6667, 0.173], ["Si", 0.8333, 0.0, 0.173], ["Si", 0.6667, 0.1667, 0.173], ["Si", 0.8333, 0.5, 0.173], ["Si", 0.0, 0.8333, 0.173], ["Si", 0.0, 0.3333, 0.173], ["C", 1.0, 0.5, 0.1873], ["C", 0.1667, 0.8333, 0.1873], ["C", 0.0, 0.0, 0.1873], ["C", 0.1667, 0.3333, 0.1873], ["C", 0.3333, 0.6667, 0.1873], ["C", 0.3333, 0.1667, 0.1873], ["C", 0.5, 0.5, 0.1873], ["C", 0.6667, 0.8333, 0.1873], ["C", 0.5, 1.0, 0.1873], ["C", 0.6667, 0.3333, 0.1873], ["C", 0.8333, 0.6667, 0.1873], ["C", 0.8333, 0.1667, 0.1873], ["Si", 1.0, 0.5, 0.2307], ["Si", 0.1667, 0.8333, 0.2307], ["Si", 0.0, 0.0, 0.2307], ["Si", 0.1667, 0.3333, 0.2307], ["Si", 0.3333, 0.6667, 0.2307], ["Si", 0.3333, 0.1667, 0.2307], ["Si", 0.5, 0.5, 0.2307], ["Si", 0.6667, 0.8333, 0.2307], ["Si", 0.5, 1.0, 0.2307], ["Si", 0.6667, 0.3333, 0.2307], ["Si", 0.8333, 0.6667, 0.2307], ["Si", 0.8333, 0.1667, 0.2307], ["C", 0.1667, 0.6667, 0.2451], ["C", 0.3333, 0.0, 0.2451], ["C", 0.1667, 0.1667, 0.2451], ["C", 0.3333, 0.5, 0.2451], ["C", 0.5, 0.8333, 0.2451], ["C", 0.5, 0.3333, 0.2451], ["C", 0.6667, 0.6667, 0.2451], ["C", 0.8333, 0.0, 0.2451], ["C", 0.6667, 0.1667, 0.2451], ["C", 0.8333, 0.5, 0.2451], ["C", 0.0, 0.8333, 0.2451], ["C", 0.0, 0.3333, 0.2451], ["H", 0.1667, 0.6667, 0.2696], ["H", 0.3333, 0.0, 0.2696], ["H", 0.1667, 0.1667, 0.2696], ["H", 0.3333, 0.5, 0.2696], ["H", 0.5, 0.8333, 0.2696], ["H", 0.5, 0.3333, 0.2696], ["H", 0.6667, 0.6667, 0.2696], ["H", 0.8333, 0.0, 0.2696], ["H", 0.6667, 0.1667, 0.2696], ["H", 0.8333, 0.5, 0.2696], ["H", 0.0, 0.8333, 0.2696], ["H", 0.0, 0.3333, 0.2696], ["O", 0.0085, 0.0125, 0.964], ["O", 0.0747, 0.6731, 0.8983], ["Ta", 0.3564, 0.7695, 0.8058], ["O", 0.0978, 0.1469, 0.7198], ["O", 0.725, 0.2918, 0.7826], ["O", 0.2457, 0.0785, 0.8667], ["O", 0.4957, 0.982, 0.9621], ["O", 0.2243, 0.2504, 0.9132], ["Ta", 0.3102, 0.4732, 0.937], ["O", 0.0142, 0.3774, 0.7719], ["O", 0.4852, 0.2118, 0.7094], ["O", 0.8783, 0.0259, 0.9122], ["O", 0.1421, 0.2562, 0.8234], ["Ta", 0.6092, 0.4285, 0.7196], ["O", 0.1962, 0.562, 0.8029], ["O", 0.6313, 0.0853, 0.7324], ["O", 0.5041, 0.0177, 0.6663], ["O", 0.0958, 0.6834, 0.7325], ["O", 0.4815, 0.4726, 0.964], ["O", 0.5416, 0.0944, 0.8553], ["O", 0.2741, 0.3652, 0.7695], ["O", 0.8274, 0.8849, 0.8089], ["O", 0.9915, 0.5416, 0.9599], ["Ta", 0.1835, 0.6793, 0.6953], ["Ga", 0.3449, 0.2664, 0.8811], ["O", 0.9265, 0.2724, 0.7147], ["O", 0.9563, 0.8388, 0.7364], ["O", 0.7738, 0.3887, 0.7232], ["O", 0.8556, 0.2018, 0.8239], ["O", 0.6744, 0.6222, 0.7162], ["Ta", 0.968, 0.6821, 0.9352], ["O", 0.3952, 0.6806, 0.7694], ["O", 0.2709, 0.9973, 0.7229], ["Ga", 0.0402, 0.4875, 0.892], ["O", 0.3838, 0.3694, 0.7126], ["O", 0.1663, 0.8302, 0.9624], ["O", 0.5274, 0.2991, 0.9012], ["O", 0.1689, 0.3263, 0.6651], ["O", 0.8359, 0.1798, 0.6639], ["Ga", 0.7732, 0.7864, 0.6915], ["O", 0.1749, 0.8081, 0.6661], ["O", 0.6284, 0.0754, 0.9051], ["O", 0.4162, 0.4351, 0.8585], ["O", 0.7895, 0.5642, 0.916], ["Ta", 0.1606, 0.8794, 0.874], ["Ta", 0.7437, 0.9969, 0.8153], ["O", 0.8205, 0.9582, 0.7134], ["Ta", 0.6646, 0.2591, 0.8809], ["O", 0.6885, 0.5624, 0.8078], ["O", 0.4171, 0.2437, 0.8083], ["O", 0.0653, 0.895, 0.9131], ["O", 0.9698, 0.7221, 0.7921], ["O", 0.1714, 0.3353, 0.964], ["Ga", 0.9437, 0.1227, 0.6899], ["O", 0.8407, 0.6904, 0.6662], ["O", 0.2072, 0.5038, 0.9072], ["O", 0.0097, 0.5085, 0.6674], ["O", 0.9985, 0.0158, 0.6647], ["Ga", 0.3393, 0.9813, 0.944], ["O", 0.6801, 0.9553, 0.8546], ["O", 0.3051, 0.1488, 0.6634], ["O", 0.0017, 0.8019, 0.8495], ["O", 0.3327, 0.1375, 0.9612], ["O", 0.3657, 0.8167, 0.712], ["Ta", 0.7128, 0.9881, 0.9322], ["O", 0.6619, 0.8265, 0.665], ["Ga", 0.2399, 0.2054, 0.7954], ["O", 0.312, 0.6392, 0.6647], ["O", 0.3424, 0.924, 0.9038], ["Ga", 0.9477, 0.0031, 0.7474], ["Ga", 0.6084, 0.4488, 0.9349], ["O", 0.8495, 0.6992, 0.9656], ["Ta", 0.6162, 0.3688, 0.8037], ["O", 0.5467, 0.805, 0.9019], ["Ga", 0.0659, 0.0697, 0.9256], ["Ta", 0.0453, 0.3568, 0.8185], ["Ta", 0.468, 0.0204, 0.7081], ["Ga", 0.8395, 0.729, 0.8246], ["O", 0.6686, 0.8406, 0.9621], ["O", 0.4372, 0.7209, 0.8467], ["O", 0.8068, 0.1384, 0.9615], ["Ta", 0.2295, 0.5025, 0.7601], ["O", 0.5728, 0.4002, 0.7597], ["O", 0.6949, 0.3628, 0.8441], ["O", 0.8463, 0.0881, 0.7686], ["O", 0.2239, 0.5226, 0.7158], ["O", 0.6592, 0.3469, 0.9616], ["Ga", 0.8425, 0.3481, 0.6858], ["Ta", 0.4845, 0.9115, 0.8742], ["O", 0.4919, 0.5056, 0.6642], ["O", 0.8524, 0.3446, 0.8964], ["Ta", 0.8134, 0.2374, 0.7515], ["O", 0.5533, 0.9208, 0.7996], ["O", 0.2717, 0.8564, 0.7843], ["Ta", 0.2727, 0.1641, 0.7043], ["O", 0.6865, 0.3464, 0.6658], ["O", 0.336, 0.6316, 0.9623], ["O", 0.7032, 0.6907, 0.8597], ["Ga", 0.3292, 0.4794, 0.6845], ["O", 0.12, 0.0339, 0.7753], ["Ta", 0.09, 0.8289, 0.7622], ["O", 0.2974, 0.8407, 0.8479], ["O", 0.4917, 0.5337, 0.9127], ["O", 0.0591, 0.4598, 0.8521], ["Ta", 0.523, 0.6296, 0.8724]]}, "definitions": "The barrier for holes is the channel's valence edge less the insulator's, and that for electrons is the insulator's conduction edge less the channel's. By our own rule, the glass's valence edge passes over one filled level for every 20 anions, which in oxides usually puts it 0.2 to 0.7 eV under the highest, and with nitrogen can put it further. Its conduction edge passes over up to as many empty levels that are spread over fewer than ten atoms.", "run_times": ["r²SCAN and HSE06 on the channel's crystal (8 atoms): 8 s on 16 vCPUs (Intel Xeon).", "melt, quench and vibrations of the glass with PET-MAD, 6 runs (105 atoms): 2,636 to 2,889 s each on 4 vCPUs (AMD EPYC).", "r²SCAN relaxation of the glass in the DFT code, 6 runs (105 atoms): 192 to 932 s each on 16 vCPUs (AMD EPYC, Intel Xeon).", "levels of the glass in the DFT code, once with HSE06 and twice with dielectric-dependent PBE0, 6 runs (105 atoms): 303 to 545 s each on 16 vCPUs (AMD EPYC, Intel Xeon).", "melt and quench of the insulator on the channel with PET-MAD, 10 runs (273 atoms): 771 to 1,525 s each on 16 vCPUs (AMD EPYC, Intel Xeon).", "r²SCAN relaxation of the stack in the DFT code, 10 runs (369 atoms): 169 to 576 s each on 16 vCPUs (AMD EPYC, Intel Xeon)."]}